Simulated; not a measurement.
{"material": "amorphous SiO₂/largely crystalline HfO₂ with an oxide layer of 75% Ta and 25% Lu", "family": "dipole layers between amorphous silica and largely crystalline hafnia", "design": {"dopant": "Lu", "codopant": "Ta", "share": 75}, "added_cations_1e14_per_cm2": {"Lu": 1.81, "Ta": 5.44}, "method": "Learned potentials made this structure. NEP89 quenched the two films, and PET-MAD relaxed them, and then, with every mass set to 25 u, melted the middle of the stack at 5000 K, held it at 3200 K for 4.5 ps, cooled it to 1400 K in 9 ps and then to 100 K, and relaxed it. r²SCAN at 500 eV (PAW, Γ point, dipole correction) then relaxed it for up to 12 steps, towards 0.12 eV/Å. Atoms tagged 0 stayed where the potentials put them, and those tagged 2 moved as one body. The undoped stacks' and crystalline oxides' values were calculated beforehand in the DFT code, with the same PAW files. A threshold shift is the vacuum step of a blank, which is the same stack with a layer of HfO₂, less this stack's.", "check_against_measurements": "This method missed its check: for six elements, differences between mean shifts were 0.32 V off, where 0.25 was allowed and predicting no change gives 0.44. That supports a large change's direction, and not its size. The other quantities are unchecked. No measured shift was compared for Lu.", "limits": "There is no silicon channel, gate metal or fixed charge, and the layer was put at the interface by hand. The potentials have no explicit long-range electrostatics. PET-MAD's energies favour large dipoles more than r²SCAN's do, so it probably exaggerates differences between layers. The slab's free faces can set its gap. The melt's height is fixed by an assumed volume for each oxide, which the added thickness mostly repeats.", "note": "This is one small glass. Its step scatters from glass to glass by 0.6 to 1.2 V, depending on the layer, so only the mean of many is a prediction. A state's shares are as the DFT code divides it among the atoms, and another division would give other shares.", "zero_of_the_shifts": "The blank only adds HfO₂ to HfO₂, which should shift nothing, yet its vacuum step lies 0.26 ± 0.05 V from that of the stack with no layer, for an unknown cause. So the zero of these shifts is unsure by about that much, and those from the blank were mostly more negative than the measured ones.", "threshold_shift_of_all_cells_V": {"mean": 0.035, "standard_error": 0.078, "cells": 127, "mean_from_the_stack_with_no_layer": 0.296}, "r2SCAN": {"vacuum_step_hafnia_less_silica_eV": -0.47, "slab_gap_eV": 3.721, "highest_filled_state_shares": {"O": 0.94, "Si": 0.0, "Hf": 0.06, "Lu": 0.0, "Ta": 0.0}, "lowest_empty_state_shares": {"O": 0.37, "Si": 0.0, "Hf": 0.1, "Lu": 0.01, "Ta": 0.52}, "threshold_shift_V": -0.821, "largest_force_left_eV_per_angstrom": 0.084, "dopants": {"Lu": {"effective_coordination_number": 5.98, "oxygen_bond_angstrom": 2.242, "share_of_its_oxygens_on_Si": 0.36, "share_of_its_oxygens_on_Hf": 0.55}, "Ta": {"effective_coordination_number": 4.68, "oxygen_bond_angstrom": 1.916, "share_of_its_oxygens_on_Si": 0.25, "share_of_its_oxygens_on_Hf": 0.42}}, "Si_O_Si_bridges": 41, "oxygens_on_one_Si": 14, "O_O_bonds": 0}, "structure_from_the_learned_potentials": {"cell_angstrom": [10.5, 10.5, 30.0], "elements": "O Si O Si O O O Si Si Si Si O O O O O O O Si O O O O O O O O Si Si O O O Si Si Si Si O O O O O Si O Si Si O O Si O O O Si Si Si O O Si O O O O O O O O O O Si Si O O Si O O O Hf Hf O O O O Hf Hf O O Hf O O O Hf Hf O Hf O O O O O O Hf Hf Hf O Hf Hf O O O O O O O O O Hf Hf Hf O O O O Hf Hf O O O Hf O O Hf O Hf Hf O Hf O O O O Hf O O O O O O Lu O O O Ta O O O Ta Lu O O O O Ta O O O Ta Ta O O O Ta", "tags": "00011100100010000111001100100010110000110000111000011111110011111011111012211122112222122111112111222211121111111112222122222211112121212212222211111111111111111111111111", "positions_angstrom": [[5.39, 8.342, 5.968], [2.246, 3.444, 6.052], [2.34, 6.485, 8.036], [3.652, 8.942, 10.853], [9.091, 5.237, 10.761], [3.394, 1.511, 12.153], [1.194, 2.421, 5.335], [0.856, 8.887, 6.551], [8.95, 4.074, 9.653], [4.861, 2.137, 6.667], [2.404, 6.354, 6.407], [0.125, 1.775, 7.66], [9.696, 9.572, 10.632], [1.341, 10.381, 6.113], [5.27, 7.155, 8.284], [6.27, 3.005, 6.679], [5.158, 4.375, 8.527], [4.242, 3.258, 10.657], [2.474, 1.008, 10.877], [8.756, 0.373, 15.257], [3.773, 2.955, 5.76], [7.704, 4.504, 8.563], [9.366, 0.887, 12.708], [8.883, 8.093, 15.237], [3.962, 6.274, 6.039], [1.108, 8.76, 8.148], [2.654, 7.907, 10.146], [6.443, 4.4, 7.532], [5.823, 9.786, 6.582], [7.312, 9.922, 5.993], [7.505, 0.247, 10.534], [1.628, 7.661, 5.812], [9.504, 3.839, 16.11], [7.228, 1.811, 10.718], [0.986, 2.712, 8.64], [5.941, 8.342, 9.14], [6.418, 5.698, 6.54], [5.719, 9.681, 8.211], [3.359, 10.394, 10.134], [9.646, 6.85, 12.577], [4.353, 1.982, 8.218], [0.433, 1.247, 6.156], [5.031, 0.62, 6.109], [8.786, 10.09, 6.546], [10.258, 10.187, 12.027], [5.174, 8.492, 10.548], [3.347, 9.077, 12.422], [1.553, 7.498, 9.05], [9.752, 8.802, 6.283], [9.444, 0.815, 5.694], [1.853, 4.984, 5.717], [1.832, 7.41, 16.047], [10.369, 6.077, 11.315], [4.661, 2.56, 12.075], [0.283, 9.179, 13.165], [9.41, 5.28, 15.34], [9.68, 1.253, 14.302], [6.394, 2.3, 9.459], [0.121, 3.906, 9.287], [8.699, 10.322, 8.161], [7.55, 8.331, 9.468], [8.263, 3.688, 17.13], [9.316, 2.773, 14.839], [0.369, 6.878, 9.983], [1.771, 1.998, 9.849], [2.088, 3.343, 7.651], [3.834, 5.853, 13.915], [8.391, 9.728, 9.649], [4.967, 2.989, 9.272], [8.566, 2.731, 10.525], [6.2, 1.991, 11.988], [5.295, 6.881, 6.682], [6.995, 5.996, 13.915], [7.714, 0.548, 24.661], [7.386, 9.298, 22.848], [4.655, 5.855, 20.537], [1.999, 1.89, 16.057], [5.228, 5.418, 16.179], [10.155, 0.552, 24.61], [4.857, 9.304, 22.652], [0.82, 0.526, 20.98], [1.756, 4.129, 18.414], [1.024, 4.047, 23.137], [2.463, 4.046, 24.663], [4.904, 7.552, 24.61], [8.86, 5.798, 24.237], [8.894, 0.423, 20.524], [7.714, 4.047, 24.665], [2.137, 2.297, 22.849], [1.949, 0.546, 18.997], [7.018, 4.096, 19.0], [2.947, 3.222, 17.213], [10.087, 2.201, 20.618], [6.088, 7.474, 20.944], [2.464, 0.546, 24.663], [6.023, 4.306, 20.78], [3.234, 0.604, 17.401], [8.274, 0.532, 17.81], [7.386, 2.299, 22.85], [3.608, 5.797, 24.238], [3.609, 9.296, 24.237], [6.274, 4.049, 23.138], [3.564, 7.669, 20.271], [9.955, 5.926, 20.542], [10.028, 9.236, 20.529], [2.136, 9.298, 22.848], [0.619, 5.866, 18.844], [3.04, 5.182, 19.578], [8.296, 5.735, 19.339], [2.472, 8.715, 15.27], [4.562, 3.669, 13.187], [0.292, 4.118, 20.997], [6.493, 9.36, 19.268], [6.42, 3.297, 14.986], [7.23, 0.908, 19.449], [1.023, 0.548, 23.137], [8.86, 2.298, 24.238], [10.155, 4.053, 24.607], [10.109, 2.305, 22.653], [0.817, 7.445, 20.912], [7.715, 7.547, 24.662], [1.024, 7.548, 23.135], [8.859, 9.297, 24.237], [2.464, 7.546, 24.661], [10.108, 9.307, 22.651], [10.107, 5.806, 22.651], [4.858, 9.376, 20.538], [0.792, 1.031, 14.448], [8.717, 7.639, 20.933], [1.991, 7.386, 18.98], [2.136, 5.796, 22.848], [2.1, 9.95, 13.681], [6.273, 7.548, 23.137], [5.717, 6.018, 18.804], [6.273, 0.547, 23.136], [1.117, 9.236, 19.175], [7.386, 5.797, 22.851], [10.155, 7.553, 24.608], [2.869, 6.626, 17.081], [3.609, 2.297, 24.239], [4.859, 2.303, 22.654], [4.904, 4.052, 24.61], [4.905, 0.549, 24.609], [4.857, 5.806, 22.653], [6.067, 0.491, 21.077], [5.048, 8.217, 15.524], [9.633, 9.627, 16.864], [3.289, 0.619, 14.904], [0.446, 3.61, 16.784], [8.312, 2.84, 19.917], [5.186, 7.152, 17.037], [6.984, 7.56, 17.38], [1.257, 0.337, 11.717], [6.278, 2.352, 18.334], [4.222, 9.924, 16.239], [7.288, 1.754, 16.321], [5.783, 0.276, 16.199], [1.13, 5.319, 12.076], [2.033, 3.542, 14.513], [0.751, 0.696, 17.154], [7.442, 7.619, 19.343], [4.189, 8.669, 17.863], [9.014, 8.61, 18.761], [1.149, 2.426, 19.284], [2.152, 5.163, 13.736], [5.587, 4.796, 14.456], [1.286, 6.404, 14.867], [3.518, 0.16, 20.063], [0.745, 7.964, 17.062], [8.771, 6.63, 14.25]]}, "structure_after_r2SCAN": {"cell_angstrom": [10.5, 10.5, 30.0], "elements": "O Si O Si O O O Si Si Si Si O O O O O O O Si O O O O O O O O Si Si O O O Si Si Si Si O O O O O Si O Si Si O O Si O O O Si Si Si O O Si O O O O O O O O O O Si Si O O Si O O O Hf Hf O O O O Hf Hf O O Hf O O O Hf Hf O Hf O O O O O O Hf Hf Hf O Hf Hf O O O O O O O O O Hf Hf Hf O O O O Hf Hf O O O Hf O O Hf O Hf Hf O Hf O O O O Hf O O O O O O Lu O O O Ta O O O Ta Lu O O O O Ta O O O Ta Ta O O O Ta", "tags": "00011100100010000111001100100010110000110000111000011111110011111011111012211122112222122111112111222211121111111112222122222211112121212212222211111111111111111111111111", "positions_angstrom": [[5.39, 8.342, 5.968], [2.246, 3.444, 6.052], [2.34, 6.485, 8.036], [3.626, 8.916, 10.852], [9.034, 5.244, 10.726], [3.399, 1.439, 12.089], [1.194, 2.421, 5.335], [0.856, 8.887, 6.551], [8.946, 4.063, 9.642], [4.861, 2.137, 6.667], [2.404, 6.354, 6.407], [0.125, 1.775, 7.66], [9.678, 9.568, 10.619], [1.341, 10.381, 6.113], [5.27, 7.155, 8.284], [6.27, 3.005, 6.679], [5.158, 4.375, 8.527], [4.266, 3.255, 10.679], [2.458, 0.968, 10.824], [8.698, 0.448, 15.169], [3.773, 2.955, 5.76], [7.704, 4.504, 8.563], [9.316, 0.934, 12.636], [8.729, 8.185, 15.148], [3.962, 6.274, 6.039], [1.108, 8.76, 8.148], [2.639, 7.847, 10.178], [6.443, 4.4, 7.532], [5.823, 9.786, 6.582], [7.312, 9.922, 5.993], [7.474, 0.232, 10.501], [1.628, 7.661, 5.812], [9.399, 3.952, 16.007], [7.227, 1.798, 10.709], [0.986, 2.712, 8.64], [5.941, 8.342, 9.14], [6.418, 5.698, 6.54], [5.719, 9.681, 8.211], [3.296, 10.329, 10.068], [9.543, 6.964, 12.464], [4.353, 1.982, 8.218], [0.433, 1.247, 6.156], [5.031, 0.62, 6.109], [8.786, 10.09, 6.546], [10.218, 10.214, 12.008], [5.158, 8.496, 10.538], [3.314, 9.102, 12.409], [1.553, 7.498, 9.05], [9.752, 8.802, 6.283], [9.444, 0.815, 5.694], [1.853, 4.984, 5.717], [1.759, 7.545, 16.001], [10.283, 6.132, 11.262], [4.654, 2.508, 12.085], [0.246, 9.245, 13.173], [9.338, 5.366, 15.178], [9.623, 1.338, 14.227], [6.393, 2.302, 9.454], [0.121, 3.906, 9.287], [8.699, 10.322, 8.161], [7.548, 8.317, 9.454], [8.178, 3.806, 17.048], [9.235, 2.851, 14.758], [0.314, 6.897, 9.918], [1.8, 2.008, 9.825], [2.088, 3.343, 7.651], [3.779, 5.842, 13.59], [8.381, 9.718, 9.639], [4.966, 2.989, 9.28], [8.571, 2.71, 10.499], [6.202, 1.961, 11.978], [5.295, 6.881, 6.682], [6.885, 6.116, 13.783], [7.49, 0.58, 24.565], [7.162, 9.33, 22.752], [4.455, 5.919, 20.431], [1.919, 1.97, 16.008], [5.033, 5.52, 16.013], [9.931, 0.585, 24.514], [4.634, 9.336, 22.556], [0.63, 0.553, 20.891], [1.524, 4.143, 18.402], [0.8, 4.08, 23.04], [2.24, 4.078, 24.567], [4.681, 7.584, 24.514], [8.636, 5.83, 24.14], [8.708, 0.464, 20.447], [7.49, 4.08, 24.569], [1.913, 2.33, 22.753], [1.787, 0.575, 18.912], [6.812, 4.158, 18.917], [2.788, 3.286, 17.243], [9.88, 2.226, 20.537], [5.896, 7.501, 20.836], [2.24, 0.579, 24.567], [5.798, 4.349, 20.667], [3.109, 0.656, 17.327], [8.152, 0.591, 17.742], [7.162, 2.331, 22.753], [3.385, 5.829, 24.142], [3.386, 9.328, 24.14], [6.05, 4.081, 23.042], [3.384, 7.739, 20.153], [9.746, 5.948, 20.456], [9.86, 9.29, 20.44], [1.912, 9.33, 22.752], [0.376, 5.894, 18.741], [2.781, 5.302, 19.512], [8.085, 5.767, 19.286], [2.378, 8.869, 15.251], [4.527, 3.532, 13.26], [0.124, 4.151, 20.882], [6.399, 9.408, 19.212], [6.474, 3.474, 14.917], [7.065, 0.978, 19.361], [0.799, 0.58, 23.041], [8.636, 2.33, 24.142], [9.931, 4.085, 24.511], [9.885, 2.337, 22.556], [0.613, 7.465, 20.825], [7.491, 7.58, 24.566], [0.8, 7.58, 23.039], [8.636, 9.33, 24.141], [2.24, 7.578, 24.565], [9.884, 9.339, 22.555], [9.884, 5.839, 22.555], [4.697, 9.422, 20.415], [0.737, 1.147, 14.356], [8.531, 7.688, 20.857], [1.77, 7.38, 18.948], [1.912, 5.828, 22.752], [2.072, 10.067, 13.632], [6.05, 7.58, 23.041], [5.492, 6.049, 18.679], [6.049, 0.579, 23.04], [0.968, 9.272, 19.098], [7.163, 5.829, 22.754], [9.931, 7.585, 24.511], [2.819, 6.854, 17.066], [3.385, 2.329, 24.142], [4.635, 2.336, 22.558], [4.68, 4.084, 24.513], [4.681, 0.581, 24.513], [4.634, 5.838, 22.557], [5.876, 0.543, 20.966], [4.932, 8.32, 15.424], [9.503, 9.672, 16.788], [3.232, 0.743, 14.829], [0.332, 3.699, 16.696], [8.11, 2.896, 19.848], [5.069, 7.244, 16.944], [6.881, 7.569, 17.306], [1.211, 0.363, 11.662], [6.141, 2.413, 18.197], [4.174, 10.029, 16.171], [7.244, 1.857, 16.239], [5.703, 0.428, 16.054], [1.014, 5.359, 12.02], [1.982, 3.629, 14.475], [0.637, 0.747, 17.044], [7.301, 7.679, 19.275], [4.292, 8.843, 17.808], [8.894, 8.641, 18.684], [0.93, 2.421, 19.202], [2.065, 5.228, 13.653], [5.515, 4.875, 14.342], [1.314, 6.497, 14.826], [3.355, 0.208, 19.972], [0.593, 8.011, 16.966], [8.65, 6.74, 14.138]]}, "run_times": ["melt and quench of 2 cells with the learned potential PET-MAD, 64 runs (170 atoms): 3,289 to 6,056 s each on 4 vCPUs (AMD EPYC, Intel Xeon).", "r²SCAN relaxation, 127 runs (170 atoms): 133 to 1,243 s each on 16 vCPUs (AMD EPYC, Intel Xeon).", "HSE06 single point, 4 runs (170 atoms): 658 to 1,104 s each on 16 vCPUs (AMD EPYC, Intel Xeon)."]}